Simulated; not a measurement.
{"material": "amorphous Zr₈₁Y₁₉ oxide", "nominal_atomic_percent": {"O": 65.58, "Y": 6.54, "Zr": 27.88}, "how_its_cells_were_made": "The learned potential PET-MAD-S 1.6 cooled 6 melts of about 99 atoms (starting temperature 3500 to 4100 K) at 78 to 250 K/ps, with its pressure corrected to DFT's, to 45% of their starting temperature, and then to 300 K in a few ps. VASP, in r²SCAN+rVV10 without spin, then relaxed each glass's atoms and volume at 0 K. Springs kept the hot anions from pairing. So fast a quench leaves more disorder than a real glass has, and the composition may really crystallise or unmix.", "cell": "Number 1 of 6. One cell's values scatter about the glass's.", "atoms_in_the_cell": {"O": 65, "Y": 6, "Zr": 28}, "structure": {"method": "A learned potential's quench, last relaxed in r²SCAN+rVV10 by our DFT code.", "cubic_cell_side_angstrom": 10.885, "positions_angstrom": {"O": [[5.59, 3.03, 9.16], [1.16, 0.36, 6.97], [7.58, 5.73, 4.98], [3.72, 0.12, 7.93], [6.6, 8.91, 7.31], [5.76, 10.05, 2.58], [4.08, 5.32, 8.6], [4.28, 2.82, 3.36], [3.07, 9.93, 10.26], [9.55, 3.28, 1.4], [6.57, 8.48, 10.2], [0.72, 10.21, 4.16], [10.0, 5.74, 10.17], [3.74, 0.7, 1.52], [2.33, 5.38, 5.89], [7.97, 3.97, 9.96], [0.66, 2.39, 3.3], [9.39, 6.01, 3.18], [1.53, 5.48, 8.4], [8.86, 9.81, 10.54], [3.04, 2.51, 8.58], [8.46, 8.15, 5.4], [1.41, 8.02, 7.92], [9.5, 8.94, 2.37], [4.86, 5.95, 6.15], [9.45, 0.36, 4.95], [4.58, 3.37, 6.07], [7.26, 3.0, 7.28], [3.89, 7.97, 1.35], [1.82, 2.8, 6.0], [8.96, 7.94, 8.59], [9.49, 1.74, 10.01], [5.32, 8.41, 5.18], [1.05, 0.21, 1.33], [5.89, 5.79, 10.75], [10.83, 4.73, 4.92], [2.88, 9.0, 6.16], [0.23, 3.24, 8.63], [1.18, 3.39, 0.24], [1.34, 8.16, 2.2], [8.29, 6.91, 1.01], [8.75, 0.51, 1.76], [0.47, 5.64, 1.69], [2.92, 5.85, 0.05], [2.44, 4.6, 2.97], [6.9, 4.12, 1.92], [6.85, 5.99, 7.79], [8.8, 3.21, 3.81], [2.8, 1.01, 4.65], [6.72, 1.5, 3.74], [3.87, 3.18, 0.25], [3.39, 9.68, 3.36], [3.12, 7.02, 3.84], [4.07, 8.2, 8.23], [10.25, 2.4, 6.32], [0.26, 8.08, 10.57], [6.86, 7.8, 2.89], [6.64, 1.95, 0.42], [5.26, 5.82, 3.32], [10.1, 5.82, 7.15], [5.06, 0.49, 5.7], [0.49, 10.79, 9.4], [8.62, 0.57, 7.91], [0.1, 7.81, 4.89], [6.31, 0.31, 9.2]], "Y": [[4.54, 7.38, 10.22], [2.5, 2.52, 1.99], [8.11, 1.98, 5.5], [7.8, 6.31, 9.81], [4.36, 1.1, 10.03], [7.47, 9.31, 1.36]], "Zr": [[4.79, 9.64, 6.74], [10.26, 7.31, 1.3], [7.35, 5.88, 2.83], [9.59, 6.35, 5.26], [7.46, 2.04, 9.12], [2.6, 9.84, 1.37], [3.91, 4.73, 4.43], [2.04, 9.86, 8.4], [5.64, 4.37, 7.52], [10.77, 7.07, 8.82], [6.66, 7.17, 6.12], [10.19, 0.2, 0.37], [9.7, 9.41, 4.3], [2.39, 6.35, 1.91], [4.75, 0.75, 3.58], [2.5, 4.1, 9.73], [5.8, 3.85, 0.24], [3.05, 6.57, 7.32], [10.1, 3.75, 10.44], [3.42, 1.73, 6.53], [7.82, 2.24, 2.23], [0.7, 1.24, 4.96], [10.55, 1.31, 8.09], [1.95, 8.61, 4.44], [4.91, 8.15, 3.19], [10.55, 4.14, 3.01], [0.67, 4.27, 6.76], [7.71, 9.6, 8.88]]}}, "density": {"method": "The volume that VASP's r²SCAN+rVV10 gave after the learned potential's quench.", "known_error": "It was 4% from the measured density (root mean square) in 45 oxide glasses and dense films.", "g_per_cm3": 5.31}, "thermal_conductivity": {"method": "Calculated by the harmonic theory of Allen and Feldman, in r²SCAN+rVV10 without spin, by our plane-wave PAW DFT code. That relaxed the cell's atoms again at its volume, to 0.003 eV/Å, and found its force constants by perturbation theory, at 500 eV and Γ. They were interpolated to 4×4×4 wavevectors, with the long-ranged forces of the Born charges. A mode's diffusivity sums its couplings to the others by the heat flux, and we gave that sum's delta function a Gaussian's standard deviation of 1.1 meV, which is four spacings of the lower half of the modes. The modes have Bose–Einstein statistics, and the structure is frozen at every temperature. Anharmonicity, the long free paths of sound waves, any electrons' heat and a film's interfaces are left out.", "known_error": "It usually reads low, and it failed its check on films. For about 55 bulk oxide glasses at room temperature, it gave a median 0.8 of the measured value, and 0.65 to 1.1 for eight in ten. About a quarter of those were measured as diffusivities, which we multiplied by our own heat capacities. For 19 oxide and nitride films the median was 0.8 too, but that range was 0.5 to 1.6, and it predicted the changes between one laboratory's films no better than assuming none. In–Zn and In–Ga–Zn oxides read 0.45 to 0.75, and no oxide of Hf or Zr could be checked. Other temperatures are nearly unchecked, and the cold values can be much lower still, as Si₃N₄'s was at 100 K.", "cautions": ["Some of these results are doubtful; see the notes after them."], "at_300_k_w_per_m_k": 0.993, "along_x_y_and_z_at_300_k_w_per_m_k": [1.05, 0.981, 0.95], "by_temperature_w_per_m_k": {"100 K": 0.493, "150 K": 0.693, "200 K": 0.832, "250 K": 0.927, "300 K": 0.993, "400 K": 1.07, "500 K": 1.12, "600 K": 1.14}, "notes_on_the_results": {"cautions": ["In this cell, some interpolated modes away from Γ are imaginary, and are left out."]}}, "dielectric_response": {"method": "Perturbation theory in r²SCAN+rVV10 by our DFT code, on a shifted 2×2×2 mesh, with the ions' part from the harmonic modes at Γ. One soft mode can dominate that part in a cell.", "known_error": "These weren't themselves checked against measurements. In 356 oxide cells both constants were a median 2% above those of a method in VASP, whose static constant erred by about 25% against measured oxides. That one was 1.6 to 1.8 times too high for five of nine films with much La or Zr, and only 0.4 to 0.6 of the four highest measured constants, those of Nb₂O₅, SrTa₂O₆, LaLuO₃ and a bismuth borate.", "electronic_dielectric_constant": 4.47, "static_dielectric_constant": 22.5, "mean_born_charges_e": {"O": -2.56, "Y": 3.93, "Zr": 5.11}}, "notes_on_the_results": {"remarks": ["2 of the 6 melts showed Bragg peaks at first, and ended amorphous only when cooled again, faster."]}, "run_times": ["r²SCAN+rVV10 relaxation, perturbation theory with a field and Allen–Feldman sums in our DFT code (99 atoms): 634 s on 16 vCPUs (AMD EPYC)."]}